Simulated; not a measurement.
{"formula": "ScPaTe4", "space_group": "P2/m", "property": "relaxed structure and formation energy", "method": {"name": "r²SCAN+rVV10", "program": "dft", "known_error": "On compounds of Pa to Cm in our tests, with or without rVV10, it missed over 50 measured formation enthalpies by 0.07 to 0.08 eV per atom and 147 volumes by 2.2% on average. Its competing phases and elements may have used any of our builds. Put on one zero, their energies agreed within 0.13 meV per atom in nine of ten, but about one magnetic run in fifty ended in another state."}, "notes": ["A learned potential took the relaxation's first steps, and DFT finished it. No distortion of lower symmetry was looked for, except any that an order of spins or orbitals brings, so the crystal may be unstable against one.", "The values with spin–orbit coupling rest on a further run, with no atom moved. All the others leave it out. With Pa to Cm we haven't tested the coupling's effect on the formation energy against measurement, and it can differ much between functionals and between programs.", "The hull is built from a list of measured and predicted phases of these elements, in the same method. Most of those were relaxed by a learned potential and then loosely by DFT, which in a few left the potential's cell as it was.", "In our tests the cohesive energies of 22 transition metals missed by 0.4 eV per atom on average, and a compound carries its elements' errors in proportion.", "In our tests the cohesive energies of Th to Cm missed by up to 1 eV per atom.", "A label such as Te1 counts that element's sites, in the structure's order.", "Our list of phases has no other structure of this formula, so none was compared.", "Few compounds of Pa have been made, so a missing competing phase is likelier than usual.", "Protactinium has no stable isotope, so this crystal is radioactive.", "Without spin–orbit coupling, a narrow gap in r²SCAN+rVV10 of a compound of Sb, Te, Hg or Tl can be too wide as well as too narrow.", "With spin–orbit coupling a gap in r²SCAN+rVV10 is usually too narrow, so it needn't be nearer the real one than the gap without."], "values": {"formation_energy_eV_per_atom": -1.13, "energy_above_hull_meV_per_atom": 26, "cohesive_energy_eV_per_atom": 4.65, "band_gap_eV": 0.87, "gap_is_direct": false, "least_direct_gap_eV": 0.93, "density_g_per_cm3": 6.36, "volume_Å3_per_atom": 34.24, "magnetic_order": "none", "formation_energy_with_spin_orbit_eV_per_atom": -1.147, "band_gap_with_spin_orbit_eV": 0.71, "least_direct_gap_with_spin_orbit_eV": 0.8, "dimensions_of_bonding": 2, "is_polar": false, "nearest_neighbours_Å": {"Sc–Te": 2.94, "Pa–Te": 2.96}, "neighbours": {"Sc": "6 Te (2 at 2.94 and 4 at 2.95 Å) [ScTe₆ octahedron]", "Pa": "6 Te (2 at 2.96 and 4 at 3.02 Å) [PaTe₆ octahedron]", "Te1": "1 Sc at 2.94 Å and 2 Pa at 3.02 Å", "Te2": "2 Sc at 2.95 Å and 1 Pa at 2.96 Å"}, "lowest_mixture_of_other_formulas": [{"formula": "Pa2Te5", "space_group": "C2/m", "share_of_atoms": 0.583, "formation_energy_eV_per_atom": -0.952, "structure_is_by_analogy": true}, {"formula": "Sc2Te3", "space_group": "Fddd", "share_of_atoms": 0.417, "formation_energy_eV_per_atom": -1.442, "structure_is_from": "the Materials Project"}], "energy_above_that_mixture_meV_per_atom": 26}, "structure": {"cell": {"a": 6.737, "b": 4.246, "c": 7.183, "beta": 90.28}, "sites": [["Sc", "1a", 0, 0, 0], ["Pa", "1f", 0, 0.5, 0.5], ["Te", "2m", 0.2608, 0, 0.673], ["Te", "2n", 0.2501, 0.5, 0.1618]], "relaxed_in": "r²SCAN+rVV10", "before_relaxation": {"source": "a calculated one from the Alexandria database", "space_group": "P2/m", "cell": {"a": 7.038, "b": 4.277, "c": 7.213, "beta": 90.43}, "sites": [["Sc", "1a", 0, 0, 0], ["Pa", "1f", 0, 0.5, 0.5], ["Te", "2m", 0.2504, 0, 0.6726], ["Te", "2n", 0.2401, 0.5, 0.1621]]}}, "notes_on_the_results": {"notes": ["Through its 6 Te, Sc shares edges with 2 Sc and 4 Pa. Through its 6 Te, Pa shares edges with 4 Sc and 2 Pa.", "The strongest bonds, judged by their lengths, form layers, and the shortest contact between those is Te–Te at 4.08 Å.", "The formation energy is relative to hcp Sc (ferromagnetic in r²SCAN+rVV10, unlike the real metal; the moments lower that metal by about 40 meV per Sc atom), tetragonal Pa and trigonal Te.", "The relaxed crystal is itself among the listed phases, one from Alexandria.", "No moments survive from a start with parallel spins.", "The band gap is indirect, from a point near k = (0.04, 0, −0.38) to the zone-boundary point k = (0.5, 0, −0.5). The least direct gap lies at a point near k = (0.04, 0, −0.45). Here k is in the reciprocal axes of the conventional cell."]}, "run_times": {"relaxation_and_ground_state": ["The learned potential PET-MAD, first guess at the structure, which DFT may not use (6 atoms): 10 s on 4 vCPUs (Intel Xeon).", "r²SCAN+rVV10 single point, 3 runs (6 atoms): from 9 s (60 k-points) to 16 s (192 k-points) on 4 vCPUs (Intel Xeon), summing to 41 s.", "r²SCAN+rVV10 relaxation, 2 runs (6 atoms): 10 s (80 k-points, 7 steps) and 10 s (180 k-points, 2 steps) on 16 vCPUs (Intel Xeon).", "r²SCAN+rVV10 single point with band energies (6 atoms, 120 k-points, bands at 192 k-points): 14 s on 16 vCPUs (Intel Xeon).", "r²SCAN+rVV10 single point with band energies, 2 runs (6 atoms, 120 k-points): 16 s (bands at 20 k-points) and 17 s (bands at 32 k-points) on 4 vCPUs (Intel Xeon).", "r²SCAN+rVV10+SOC single point with band energies, 2 runs (6 atoms, 60 k-points): 10 s (bands at 14 k-points) and 13 s (with a search for the band edges over many further k-points) on 16 vCPUs (Intel Xeon).", "Together these used 21 vCPU-minutes."]}}